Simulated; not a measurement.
{"formula": "CuAlO2", "space_group": "I-42d", "property": "relaxed structure and formation energy", "method": {"name": "r²SCAN", "program": "dft", "known_error": "On oxides and halides in our tests, it missed measured formation enthalpies by 0.07 eV per atom and volumes by 1% on average. Its competing phases and elements may have used any of our builds. Put on one zero, their energies agreed within 0.13 meV per atom in nine of ten, but about one magnetic run in fifty ended in another state."}, "notes": ["A learned potential took the relaxation's first steps, and DFT finished it. No distortion of lower symmetry was looked for, except any that an order of spins or orbitals brings, so the crystal may be unstable against one.", "The hull is built from a list of measured and predicted phases of these elements, in the same method. Most of those were relaxed by a learned potential and then loosely by DFT, which in a few left the potential's cell as it was.", "In our tests the cohesive energies of 22 transition metals missed by 0.4 eV per atom on average, and a compound carries its elements' errors in proportion.", "The formation energy is relative to fcc Cu, fcc Al and O₂ molecules.", "r²SCAN binds monovalent Cu in oxides too weakly against divalent Cu and the metal, by about 0.1 eV for each Cu atom in our test against measurement. So it makes Cu₂O unstable against CuO and Cu, though the real one is stable.", "r²SCAN puts Cu's and Ag's filled d levels too high, so such a compound's gap is typically 0.8 to 1.5 eV too narrow, and can close."], "caution": "Some of these results are doubtful; see the notes after them.", "values": {"formation_energy_eV_per_atom": -2.083, "energy_above_hull_meV_per_atom": 205, "cohesive_energy_eV_per_atom": 5.37, "band_gap_eV": 0.0, "states_at_fermi_level_per_eV_per_atom": 0.03, "unenhanced_sommerfeld_coefficient_mJ_per_K2_per_mol_of_atoms": 0.08, "density_g_per_cm3": 4.66, "volume_Å3_per_atom": 10.92, "magnetic_order": "none", "dimensions_of_bonding": 3, "is_polar": false, "nearest_neighbours_Å": {"Al–O": 1.76, "Cu–O": 2.11}, "neighbours": {"Cu": "4 O at 2.11 Å [CuO₄ tetrahedron, angles 104 to 120°]", "Al": "4 O at 1.76 Å [AlO₄ tetrahedron]", "O": "2 Al at 1.76 Å (123° apart) and 2 Cu at 2.11 Å"}, "shortest_distances_of_other_pairs_Å": {"Cu–Cu": 3.1, "Cu–Al": 3.1, "Al–Al": 3.1}, "lowest_mixture_of_other_formulas": [{"formula": "Al2O3", "space_group": "R-3c", "share_of_atoms": 0.625, "formation_energy_eV_per_atom": -3.308, "structure_is_from": "the Materials Project"}, {"formula": "CuO", "space_group": "C2/c", "share_of_atoms": 0.25, "formation_energy_eV_per_atom": -0.771, "structure_is_from": "the Materials Project"}, {"formula": "Cu", "share_of_atoms": 0.125}], "energy_above_that_mixture_meV_per_atom": 178}, "measured": ["Measured on CuAlO2 (rhombohedral, R-3m): density 5.104 g/cm³ (X-ray).", "Measured on AlCuO2 (R-3m): volume 10.04 Å³/atom (diffraction)."], "structure": {"cell": {"a": 4.551, "c": 8.438}, "sites": [["Cu", "4a", 0, 0, 0], ["Al", "4b", 0, 0, 0.5], ["O", "8d", 0.3151, 0.25, 0.125]], "relaxed_in": "r²SCAN", "before_relaxation": {"source": "a calculated one from the Alexandria database", "space_group": "I-42d", "cell": {"a": 4.586, "c": 8.544}, "sites": [["Cu", "4a", 0, 0, 0], ["Al", "4b", 0, 0, 0.5], ["O", "8d", 0.3153, 0.25, 0.125]]}}, "notes_on_the_results": {"notes": ["The states at the Fermi level are averaged over about 0.1 eV. Its bands overlap so little that this average may be what gives it most of them, so they and the Sommerfeld coefficient are only rough.", "Through its 4 O, Cu shares corners with 4 Cu (Cu–O–Cu 94°) and 8 Al. Through its 4 O, Al shares corners with 8 Cu and 4 Al (Al–O–Al 123°).", "The crystal lies 205 meV per atom above another structure of this formula, a measured one (COD 9008313) in space group P6_3/mmc. That structure has a formation energy of −2.288 eV per atom and 9.9 Å³ per atom, and is listed with 8 atoms in its primitive cell. On its own mesh of k-points, that structure's gap is 2.3 eV in r²SCAN.", "No lower state came from starting with parallel or opposed spins.", "Any gap is under 0.05 eV, as the valence and conduction bands touch or nearly do."]}, "run_times": {"relaxation_and_ground_state": ["The learned potential PET-MAD, first guess at the structure, which DFT may not use (8 atoms): 9 s on 4 vCPUs (AMD EPYC).", "r²SCAN single point, 8 runs: from 4 s (8 atoms, 200 k-points, light settings) to 25 s (8 atoms, 972 k-points) on 4 vCPUs, summing to 85 s.", "r²SCAN single point, 3 runs (16 atoms, 128 k-points, spin-polarised, light settings): 7 to 14 s each on 16 vCPUs (Intel Xeon), summing to 33 s.", "r²SCAN relaxation (8 atoms, 432 k-points, 5 steps): 16 s on 4 vCPUs (Intel Xeon).", "r²SCAN single point with band energies, 2 runs (8 atoms, 600 k-points): 7 s (bands at 14 k-points) and 65 s (bands at 210 k-points) on 4 vCPUs.", "r²SCAN single point with band energies (8 atoms, 600 k-points, bands at 726 k-points): 17 s on 16 vCPUs (Intel Xeon).", "Together these used 25 vCPU-minutes."]}}